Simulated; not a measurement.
{"series": "Wet etching of GeH₂–Si on an edge of a ten-atom cage cut from silicon and capped with H, as on a (100) face, with Si elsewhere, with 3 further water molecules", "what_changes": "the etchant", "about": "These values are gathered from the members' own records, and the series may have further members that aren't given here. A pair of members is compared in the methods that have both. The methods disagree on it if two put it in opposite orders, each by more than any stated margin, and it's otherwise too close to tell if one is within that margin. Signs are counted likewise. A percentage is null where the mean size is within the margin. Agreement between methods doesn't show that they're right.", "quantities": [{"quantity": "the free-energy barrier at 25 °C, in kJ/mol, as the largest rise from the separate reactants, their complex or an intermediate", "methods_and_checks": ["Each cluster is a free molecule, whose name gives the bond that breaks after a dash, or as atoms 1 and 2 of its SMILES, and one step's rate isn't a film's etch rate. The functionals' values are def2-TZVPD single points by PySCF 2.15.1, in SMD water unless another continuum is named, on B3LYP-D4's structures, which a learned potential proposed, and with B3LYP-D4's vibrations. Any CCSD(T) is Psi4 1.11's DLPNO, with MP2's correction to the basis limit and ωB97M-V's solvation. The separate reactants are the cluster alone, and the etchant with its waters, each at 1 mol/L but for water, which is pure. Every method's barrier is along the path whose top is the lowest found by ωB97M-V, though it may start from a minimum beside that path, and every method's highest free energy is on that same path, which needn't be the lowest by the other methods. These calculations missed their check against measurements. ωB97M-V's barriers are 13 kJ/mol (17%) off on average for molecules in water, and order 49 of 53 clearly different pairs rightly, but its differences are about as far off as the measured ones are large. Against films' etch rates it's 27 kJ/mol (30%) off for Si, Ge and their compounds, and 44 (54%) too low for metals' oxides. It orders only 24 of 35 clear pairs of films rightly, and wrongly makes nitride faster than silica in dilute HF, and Ge slower than Si in H₂O₂.", {"for": ["OH⁻"], "about": "Water's own path also runs in such a bath, so a barrier above water's doesn't mean that this etchant slows the step."}, {"for": ["H₂O₂, as an oxidant", "HO₂⁻, as an oxidant", "peracetic acid, as an oxidant"], "about": "In our oxidations by peroxides, ωB97M-V is on average 14 kJ/mol (about 12% of the barrier) above CCSD(T) at 100 highest saddles whose O–O is over 1.7 Å, by up to 49, but on average level with it at 292 shorter ones. So a barrier with a long O–O is probably too high, and its choice between two mechanisms with unlike O–O lengths is unreliable."}, {"for": ["H₂O₂, as an oxidant", "HO₂⁻, as an oxidant", "peracetic acid, as an oxidant"], "about": "The products' complex is the lowest oxidised form that was found, which may lie further steps beyond the last saddle."}], "members": [{"member": "water", "note": "Direct. Its record lists a doubt.", "ωB97M-V": 172.8, "PBE0-D3(BJ)": 177.4, "r²SCAN-D4": 177.6, "LC-ωPBE-D3(BJ)": 193.9, "ωB97M-V in C-PCM": 189.8}, {"member": "OH⁻", "note": "Direct.", "ωB97M-V": 116.3, "PBE0-D3(BJ)": 114.0, "r²SCAN-D4": 103.2, "LC-ωPBE-D3(BJ)": 131.5, "ωB97M-V in C-PCM": 111.0}, {"member": "HF", "note": "Direct.", "ωB97M-V": 175.9, "PBE0-D3(BJ)": 176.5, "r²SCAN-D4": 167.7, "LC-ωPBE-D3(BJ)": 185.0, "ωB97M-V in C-PCM": 189.1}, {"member": "F⁻", "note": "Direct.", "ωB97M-V": 156.7, "PBE0-D3(BJ)": 161.2, "r²SCAN-D4": 155.5, "LC-ωPBE-D3(BJ)": 176.9, "ωB97M-V in C-PCM": 157.0}, {"member": "HF₂⁻", "note": "Direct.", "ωB97M-V": 165.2, "PBE0-D3(BJ)": 172.2, "r²SCAN-D4": 157.7, "LC-ωPBE-D3(BJ)": 182.5, "ωB97M-V in C-PCM": 166.7}, {"member": "H₂O₂, as an oxidant", "note": "Oxidation in several steps.", "ωB97M-V": 132.6, "PBE0-D3(BJ)": 119.3, "r²SCAN-D4": 91.3, "LC-ωPBE-D3(BJ)": 157.5, "ωB97M-V in C-PCM": 143.8}, {"member": "HO₂⁻, as an oxidant", "note": "Oxidation in several steps.", "ωB97M-V": 69.7, "PBE0-D3(BJ)": 64.8, "r²SCAN-D4": 47.4, "LC-ωPBE-D3(BJ)": 108.5, "ωB97M-V in C-PCM": 57.5}, {"member": "peracetic acid, as an oxidant", "note": "Oxidation in several steps.", "ωB97M-V": 111.3, "PBE0-D3(BJ)": 104.7, "LC-ωPBE-D3(BJ)": 131.7, "ωB97M-V in C-PCM": 126.1}]}, {"quantity": "the path's highest free energy above the separate reactants at 25 °C, in kJ/mol", "methods_and_checks": ["Each cluster is a free molecule, whose name gives the bond that breaks after a dash, or as atoms 1 and 2 of its SMILES, and one step's rate isn't a film's etch rate. The functionals' values are def2-TZVPD single points by PySCF 2.15.1, in SMD water unless another continuum is named, on B3LYP-D4's structures, which a learned potential proposed, and with B3LYP-D4's vibrations. Any CCSD(T) is Psi4 1.11's DLPNO, with MP2's correction to the basis limit and ωB97M-V's solvation. The separate reactants are the cluster alone, and the etchant with its waters, each at 1 mol/L but for water, which is pure. Every method's barrier is along the path whose top is the lowest found by ωB97M-V, though it may start from a minimum beside that path, and every method's highest free energy is on that same path, which needn't be the lowest by the other methods. These calculations missed their check against measurements. ωB97M-V's barriers are 13 kJ/mol (17%) off on average for molecules in water, and order 49 of 53 clearly different pairs rightly, but its differences are about as far off as the measured ones are large. Against films' etch rates it's 27 kJ/mol (30%) off for Si, Ge and their compounds, and 44 (54%) too low for metals' oxides. It orders only 24 of 35 clear pairs of films rightly, and wrongly makes nitride faster than silica in dilute HF, and Ge slower than Si in H₂O₂.", {"for": ["OH⁻"], "about": "Water's own path also runs in such a bath, so a barrier above water's doesn't mean that this etchant slows the step."}, {"for": ["H₂O₂, as an oxidant", "HO₂⁻, as an oxidant", "peracetic acid, as an oxidant"], "about": "In our oxidations by peroxides, ωB97M-V is on average 14 kJ/mol (about 12% of the barrier) above CCSD(T) at 100 highest saddles whose O–O is over 1.7 Å, by up to 49, but on average level with it at 292 shorter ones. So a barrier with a long O–O is probably too high, and its choice between two mechanisms with unlike O–O lengths is unreliable."}, {"for": ["H₂O₂, as an oxidant", "HO₂⁻, as an oxidant", "peracetic acid, as an oxidant"], "about": "The products' complex is the lowest oxidised form that was found, which may lie further steps beyond the last saddle."}], "members": [{"member": "water", "ωB97M-V": 172.8, "PBE0-D3(BJ)": 177.4, "r²SCAN-D4": 177.6, "LC-ωPBE-D3(BJ)": 193.9, "ωB97M-V in C-PCM": 189.8}, {"member": "OH⁻", "ωB97M-V": 116.3, "PBE0-D3(BJ)": 114.0, "r²SCAN-D4": 103.2, "LC-ωPBE-D3(BJ)": 131.5, "ωB97M-V in C-PCM": 111.0}, {"member": "HF", "ωB97M-V": 175.9, "PBE0-D3(BJ)": 176.5, "r²SCAN-D4": 167.7, "LC-ωPBE-D3(BJ)": 185.0, "ωB97M-V in C-PCM": 189.1}, {"member": "F⁻", "ωB97M-V": 156.7, "PBE0-D3(BJ)": 161.2, "r²SCAN-D4": 155.5, "LC-ωPBE-D3(BJ)": 176.9, "ωB97M-V in C-PCM": 157.0}, {"member": "HF₂⁻", "ωB97M-V": 165.2, "PBE0-D3(BJ)": 172.2, "r²SCAN-D4": 157.7, "LC-ωPBE-D3(BJ)": 182.5, "ωB97M-V in C-PCM": 166.7}, {"member": "H₂O₂, as an oxidant", "ωB97M-V": 132.6, "PBE0-D3(BJ)": 119.3, "r²SCAN-D4": 91.3, "LC-ωPBE-D3(BJ)": 157.5, "ωB97M-V in C-PCM": 143.8}, {"member": "HO₂⁻, as an oxidant", "ωB97M-V": 69.7, "PBE0-D3(BJ)": 64.8, "r²SCAN-D4": 47.4, "LC-ωPBE-D3(BJ)": 108.5, "ωB97M-V in C-PCM": 57.5}, {"member": "peracetic acid, as an oxidant", "ωB97M-V": 111.3, "PBE0-D3(BJ)": 104.7, "LC-ωPBE-D3(BJ)": 131.7, "ωB97M-V in C-PCM": 126.1}]}, {"quantity": "the free energy of the whole reaction with the neutral reagent, between separate molecules with no explicit water at 25 °C, in kJ/mol", "methods_and_checks": ["Each cluster is a free molecule, whose name gives the bond that breaks after a dash, or as atoms 1 and 2 of its SMILES, and one step's rate isn't a film's etch rate. The functionals' values are def2-TZVPD single points by PySCF 2.15.1, in SMD water unless another continuum is named, on B3LYP-D4's structures, which a learned potential proposed, and with B3LYP-D4's vibrations. Any CCSD(T) is Psi4 1.11's DLPNO, with MP2's correction to the basis limit and ωB97M-V's solvation. The separate reactants are the cluster alone, and the etchant with its waters, each at 1 mol/L but for water, which is pure.", "Against eight measured equilibria, ωB97M-V's net reactions are 28 kJ/mol (109%) too favourable for the four in which HF replaces a borate's OH, and 6 (47%) off on average for the rest.", {"for": ["HF"], "about": "Against the NBS tables (Wagman et al., J. Phys. Chem. Ref. Data 11, Suppl. 2, 1982), ωB97M-V in SMD hydrates a lone HF 14 kJ/mol (43%) too weakly, and a water 4 kJ/mol (16%) too strongly, which by itself makes the side with HF too high."}], "members": [{"member": "water", "ωB97M-V": 42.4, "PBE0-D3(BJ)": 55.9, "r²SCAN-D4": 46.6, "LC-ωPBE-D3(BJ)": 52.1, "ωB97M-V in C-PCM": 48.5}, {"member": "HF", "ωB97M-V": 11.3, "PBE0-D3(BJ)": 28.0, "r²SCAN-D4": 15.9, "LC-ωPBE-D3(BJ)": 22.0, "ωB97M-V in C-PCM": 18.0}, {"member": "H₂O₂, as an oxidant", "ωB97M-V": -392.1, "PBE0-D3(BJ)": -371.4, "r²SCAN-D4": -383.9, "LC-ωPBE-D3(BJ)": -384.3, "ωB97M-V in C-PCM": -390.8}, {"member": "peracetic acid, as an oxidant", "ωB97M-V": -395.4, "PBE0-D3(BJ)": -372.4, "r²SCAN-D4": -377.8, "LC-ωPBE-D3(BJ)": -388.7, "ωB97M-V in C-PCM": -392.3}], "agreement": {"margin": 4.0, "all methods": {"on_each_member's_sign": {"agree": 4, "disagree": 0}, "on_each_pair's_order": {"agree": 5, "disagree": 1}}, "PBE0-D3(BJ) against ωB97M-V": {"on_each_member's_sign": {"agree": 4, "disagree": 0}, "on_each_pair's_order": {"agree": 5, "disagree": 0, "too_close_to_tell": 1}, "mean_difference": 18.5, "mean_absolute_difference_as_percent_of_the_mean_size": 8.8, "mean_absolute_difference_in_changes_between_members_as_percent_of_their_mean_size": 1.9}, "r²SCAN-D4 against ωB97M-V": {"on_each_member's_sign": {"agree": 4, "disagree": 0}, "on_each_pair's_order": {"agree": 5, "disagree": 0, "too_close_to_tell": 1}, "mean_difference": 8.65, "mean_absolute_difference_as_percent_of_the_mean_size": 4.1, "mean_absolute_difference_in_changes_between_members_as_percent_of_their_mean_size": 2.6}, "LC-ωPBE-D3(BJ) against ωB97M-V": {"on_each_member's_sign": {"agree": 4, "disagree": 0}, "on_each_pair's_order": {"agree": 5, "disagree": 0, "too_close_to_tell": 1}, "mean_difference": 8.73, "mean_absolute_difference_as_percent_of_the_mean_size": 4.1, "mean_absolute_difference_in_changes_between_members_as_percent_of_their_mean_size": 0.8}, "ωB97M-V in C-PCM against ωB97M-V": {"on_each_member's_sign": {"agree": 4, "disagree": 0}, "on_each_pair's_order": {"agree": 5, "disagree": 0, "too_close_to_tell": 1}, "mean_difference": 4.3, "mean_absolute_difference_as_percent_of_the_mean_size": 2.0, "mean_absolute_difference_in_changes_between_members_as_percent_of_their_mean_size": 1.1}}}]}